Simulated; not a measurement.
{"formula": "La3CuSiSe7", "space_group": "P6_3", "property": "barrier to an ion's migration", "of": {"ion": "Cu", "charge": 1, "mechanism": "vacancy", "path": "the easiest"}, "method": {"name": "r²SCAN+rVV10 in a supercell, on paths from nudged elastic bands in the learned potential PET-MAD", "program": "The DFT code, with UPET 0.3.1 and ASE 3.30 for the paths", "known_error": "For vacancies of singly charged cations in eleven crystals in our tests, plain r²SCAN missed measured barriers by 0.1 eV on average, and at worst by 0.3 eV."}, "notes": ["The barrier is the least energy, above the lowest form of one isolated vacancy, at which the hops that were found join into an endless path. The energy to make the vacancy, its binding to other defects, and zero-point motion are left out.", "The supercell has 48 atoms and repeats every 10.7 Å, with the crystal's lattice held. The vacancy is made by removing Cu⁺, against a uniform background charge, so no polaron goes with it.", "The potential's own figures come from structures that the learned potential PET-MAD relaxed and DFT didn't. The potential was trained on r²SCAN, and has no notion of charge.", "The search follows a limited number of forms and hops, and can miss a lower path.", "Fixed settings of the search for hops, unless a run says otherwise: BFGS relaxes the defect's forms to 0.015 eV/Å or for 150 steps, whichever comes first. Each hop is first relaxed halfway along, in up to 5 of the roomiest ways past the atoms in between. Only hops that may bear on a barrier, and a few more, get a band, by one of those ways. Another way gets one only if its middle lies below that band's top, so a lower way can be missed. A band starts with 5 to 9 images between its ends, and has springs of 1 eV/Å² and the improved tangent. FIRE moves it to 0.3 eV/Å or for 25 steps, and then, with its top image climbing and looser limits for the others, to 0.04 eV/Å or for 80 steps. A band that passes a resting place is split there. A top image that hasn't settled is then moved on its own, by BFGS. A hop is given up if its ends relax to other places, if over 0.12 eV/Å is left on its top image, or if an atom jumps over 2.2 Å between images. In a larger cell BFGS relaxes each form and saddle to 0.01 eV/Å or for 110 steps, with a saddle kept from moving along its unstable mode, or along its band if none is found. It counts as lost there if its fastest atom's distance to one of its 4 nearest neighbours changes by over 0.3 Å. Any band still running 120 minutes into the search is stopped, and so is any relaxation at 180 minutes.", "Fixed settings of the denser bands in PET-MAD: up to 12 hops that still have no saddle, and may decide the easiest path or the barrier that was asked for, get such bands from two starts, and keep the lower. Those have 7 to 35 images between their ends, whatever number the run has set, and springs of 5 eV/Å². FIRE moves them whole for up to 250 steps, and only then do their top images climb, by BFGS. They are given up 220 minutes into the search, and in this potential the search's other two limits on time are 180 minutes longer than usual.", "Fixed settings of DFT's correction of a hop: it takes up to 10 quasi-Newton steps, which start from the potential's force constants and move no atom over 0.2 Å. They end once the next is predicted to change the energy by under 0.02 eV, or 0.06 after the last that is allowed, and that change is added. A saddle whose first forces reach 0.15 eV/Å (rms) is also tested by a step off it, if any step is left.", "The remaining notes are on the crystal's structure and ground state.", "r²SCAN+rVV10 puts Cu's and Ag's filled d levels too high, so such a compound's gap is typically 0.6 to 1.1 eV too narrow, and can close."], "caution": "Some of these results are doubtful; see the notes after them.", "values": {"barrier_eV": 0.57, "path_crosses_the_crystal": "along c", "hops_calculated_in_DFT": [{"between": "two Cu sites", "length_Å": 3.05, "direction": "along c", "saddle_above_the_lowest_form_eV": 0.57}], "neighbours_of_the_moving_ion": {"at_the_limiting_saddle": "6 Se at 2.59 to 2.87 Å and 6 La at 3.54 to 3.69 Å", "nearest_other_atom_there": "Cu at 4.55 Å", "nearest_Se_there_had_they_not_moved": "2.76 to 2.87 Å", "nearest_Se_when_it_is_on_its_lattice_site": "3 at 2.37 Å"}, "by_the_learned_potential_alone": {"barrier_without_size_correction_eV": 0.43, "energies_along_the_limiting_hop_without_size_correction_eV": [0.01, 0.13, 0.31, 0.43, 0.31, 0.14, 0.0], "limiting_hop_bows_by_Å": 0.0}}, "structure": {"cell": {"a": 10.713, "c": 6.099}, "sites": [["La", "6c", 0.1281, 0.3565, 0], ["Cu", "2a", 0, 0, 0.4748], ["Si", "2b", "1/3", "2/3", 0.5874], ["Se", "2b", "1/3", "2/3", 0.2191], ["Se", "6c", 0.0899, 0.2516, 0.4855], ["Se", "6c", 0.1079, 0.5837, 0.7292]], "relaxed_in": "r²SCAN+rVV10", "starting_structure": "a calculated one from the Materials Project"}, "ground_state": {"method": "r²SCAN+rVV10", "program": "dft", "energy_above_hull_meV_per_atom": 0, "magnetic_order": "none"}, "notes_on_the_results": {"notes": ["The barrier isn't corrected for the strain between the defect and its periodic copies, which is often worth 0.1 eV. The potential's correction, from a cell of 288 atoms (18.6 Å), wasn't applied, since not every form and saddle could be followed into that cell.", "On the potential's vacancy and saddle, r²SCAN+rVV10 found forces of 0.09 eV/Å (rms). Relaxing them in r²SCAN+rVV10 moved atoms by up to 0.19 Å. That took 1 step for the vacancy and 1 step for the saddle.", "No barrier is given for all three directions, since Cu's sites don't join up in all three directions by hops of up to 6.3 Å, the longest that the search follows.", "In the supercell the potential has 0.43 eV for the saddle that limits its own easiest path, and on the same structures, with no atom moved, a second potential, PET-OMat, has 0.43 eV."]}, "run_times": {"this_property": ["The learned potential PET-MAD, relaxations and nudged elastic bands for a vacancy's hops, then single points of the smaller cell in PET-OMat (47 atoms, at least 1 path, minima and saddles relaxed again with 287 atoms): 2.1 min on 16 vCPUs (AMD EPYC).", "The learned potential PET-MAD, finite-difference Hessian to precondition DFT's steps, 2 runs (47 atoms): 35 to 37 s each on 4 vCPUs (AMD EPYC).", "r²SCAN+rVV10 single point, 4 runs (47 atoms, 1 k-point, charged cell): 27 to 32 s each on 4 vCPUs (AMD EPYC), summing to 1.9 min.", "Together these used 46 vCPU-minutes."]}}